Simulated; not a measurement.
{"formula": "Ca8Rh3Pt2", "space_group": "Cmmm", "property": "orbital make-up of the electronic states", "method": {"name": "r²SCAN, with Löwdin's projections of the states", "program": "our DFT code", "known_error": "In our tests on 61 crystals, our DFT code and VASP agreed within 0.05 eV on a centre and 1 point on a share nine times in ten, but another choice of orbitals often changes a share by 10 to 60% of itself, and typically moves a centre by 0.1 eV, or by 0.3 for an early metal's d and 0.7 for a metal's p."}, "notes": ["Our DFT code projects the states on free atoms' orbitals, made orthogonal by Löwdin's method, and our own script averages over energy, so counts and shares are approximate.", "A shell's centre is the mean energy of the middle 80% of its filled states, over all its element's atoms, and its marks are the means around their 10% and 90% points. Its count includes its share of the bonds, so a formally empty shell has one too.", "Energies are from the Fermi level, and states are counted down to −12 eV. A shell may have gaps between its marks, so its centre is a mean and needn't be a level. Weight in a distant band can pull a mark far out, and the centre too.", "Densities of states are of both spins, and are converged to about 5%, except beside narrow peaks and in dips. Those at the Fermi level are averaged over about 0.1 eV, so beside a steep edge they take in its tail.", "The empty d shell of Ca is projected on for the shares, and not for the counts.", "The d shell of Ca is wide enough to take in part of the neighbours' states, so its weight at the Fermi level can be too high.", "These states are calculated without spin–orbit coupling, which would split Pt 5d."], "caution": "Some of these results are doubtful; see the notes after them.", "structure": {"cell": {"a": 9.713, "b": 13.856, "c": 4.863}, "sites": [["Ca", "4i", 0, 0.1209, 0], ["Ca", "4i", 0, 0.3773, 0], ["Ca", "8q", 0.2486, 0.3785, 0.5], ["Rh", "2c", 0.5, 0, 0.5], ["Rh", "4g", 0.2578, 0, 0], ["Pt", "4j", 0, 0.2497, 0.5]], "relaxed_in": "r²SCAN", "starting_structure": "a calculated one from the Alexandria database"}, "values": {"filled_shells": {"Rh 4d": {"electrons_per_atom": 9.0, "centre_eV": -1.46, "lower_mark_eV": -2.2, "upper_mark_eV": -0.8}, "Pt 5d": {"electrons_per_atom": 9.6, "centre_eV": -2.81, "lower_mark_eV": -3.0, "upper_mark_eV": -2.4}}, "states_at_the_fermi_level_per_eV_per_atom": 0.6, "mean_states_per_eV_per_atom_in_ranges_from_the_fermi_level": {"−1.5 to 0 eV": 1.07, "−0.3 to 0 eV": 0.63, "0 to 0.3 eV": 0.44, "0 to 1.5 eV": 0.47}, "shares_at_the_fermi_level_percent": {"Ca 3d": 39, "Rh 4d": 18, "Pt 5d": 2, "the rest": 41}, "states_at_the_fermi_level_per_eV_per_atom_of_its_element": {"Ca 3d": 0.38, "Rh 4d": 0.46, "Pt 5d": 0.069}}, "ground_state": {"method": "r²SCAN", "program": "our DFT code", "energy_above_hull_meV_per_atom": 79, "magnetic_order": "none"}, "notes_on_the_results": {"notes": ["Within 1.5 eV of the Fermi level the density of states, per eV and atom and averaged over about 0.1 eV, is highest (2.94) at the lower end of that range. Within 1.5 eV of the Fermi level it is lowest (0.25) at +0.40 eV.", "The rest of the states lies in shells that aren't named, such as most elements' outer s, or in no orbital, as between the atoms. At the Fermi level it is so large that the named shells are a poor description. Most metals' empty p shells aren't projected on, so their neighbours' counts and shares take in part of that weight."]}, "run_times": {"this_property": ["Our DFT code, r²SCAN single point with density of states, 2 runs (13 atoms, 175 k-points, 1,134-point k-mesh for the density of states): 26 to 63 s each on 16 vCPUs.", "Of these, the runs added for the analysis of the shells (methods run: r²SCAN) used 17 vCPU-minutes.", "Of these, the runs added for the analysis of the Fermi level (methods run: r²SCAN) used 6.9 vCPU-minutes.", "A calculation may also rest on runs that weren't added for it."]}}